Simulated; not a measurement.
{"formula": "Be2SnGeAs4", "space_group": "I-4", "property": "Bader charges", "method": {"name": "r²SCAN, with Bader's analysis of the density", "program": "our DFT code", "known_error": "In our tests on over 100 crystals, our DFT code's and VASP's mean charges of an element differed by 0.01 e in the median, and by about 0.3 e at most, in perchlorates, where our DFT code's match a calculation with all the electrons."}, "notes": ["A Bader charge is not an oxidation state: in a salt it's usually smaller, and in an alloy it also counts how the atoms share the space.", "Our own script averages the atoms' charges, and gives any maximum of the density on a bond between two like atoms of a non-metal or metalloid to those atoms.", "The values leave out spin–orbit coupling.", "The remaining notes are on the crystal's structure and ground state.", "With spin–orbit coupling a gap in r²SCAN is usually too narrow, so it needn't be nearer the real one than the gap without."], "values": {"mean_charges_e": {"Be": 1.57, "Sn": 0.8, "Ge": 0.51, "As": -1.11}, "mean_basin_volumes_Å3": {"Be": 2.7, "Sn": 23.4, "Ge": 19.0, "As": 30.1}}, "structure": {"cell": {"a": 5.509, "c": 11.079}, "sites": [["Be", "2a", 0, 0, 0], ["Be", "2c", 0, 0.5, 0.25], ["Sn", "2b", 0, 0, 0.5], ["Ge", "2d", 0, 0.5, 0.75], ["As", "8g", 0.21, 0.2363, 0.1298]], "relaxed_in": "r²SCAN", "starting_structure": "a calculated one from the Open Quantum Materials Database"}, "ground_state": {"method": "r²SCAN", "program": "our DFT code", "energy_above_hull_meV_per_atom": 11, "magnetic_order": "none"}, "notes_on_the_results": {"notes": ["The remaining notes are on the crystal's structure and ground state.", "At its size, the gap in r²SCAN is typically 20 to 40% too narrow, by our tests, and can be under half the real one."]}, "run_times": {"this_property": ["Our DFT code, r²SCAN single point with Bader charges (8 atoms, 245 k-points): 23 s on 4 vCPUs (Intel Xeon)."]}}